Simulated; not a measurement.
{"formula": "Rb3KAg2Sb2", "space_group": "Pm", "property": "Bader charges", "method": {"name": "r²SCAN+rVV10, with Bader's analysis of the density", "program": "our DFT code", "known_error": "In our tests on over 100 crystals, our DFT code's and VASP's mean charges of an element differed by 0.01 e in the median, and by about 0.3 e at most, in perchlorates, where our DFT code's match a calculation with all the electrons."}, "notes": ["A Bader charge is not an oxidation state: in a salt it's usually smaller, and in an alloy it also counts how the atoms share the space.", "Our own script averages the atoms' charges, and gives any maximum of the density on a bond between two like atoms of a non-metal or metalloid to those atoms.", "The values leave out spin–orbit coupling.", "The remaining notes are on the crystal's structure and ground state.", "The gap in r²SCAN+rVV10 is typically 20 to 30% too narrow, by our tests."], "values": {"mean_charges_e": {"Rb": 0.72, "K": 0.75, "Ag": -0.34, "Sb": -1.12}, "mean_basin_volumes_Å3": {"Rb": 31.0, "K": 25.0, "Ag": 34.1, "Sb": 50.8}}, "structure": {"cell": {"a": 6.672, "b": 6.372, "c": 6.99, "beta": 104.3}, "sites": [["Rb", "1a", 0, 0, 0], ["Rb", "1a", 0.3501, 0, 0.6661], ["Rb", "1b", 0.0669, 0.5, 0.3547], ["K", "1b", 0.7202, 0.5, 0.6869], ["Ag", "2c", 0.5327, 0.249, 0.1811], ["Sb", "1a", 0.7885, 0, 0.4436], ["Sb", "1b", 0.2852, 0.5, 0.9138]], "relaxed_in": "r²SCAN+rVV10", "starting_structure": "a calculated one from the Open Quantum Materials Database"}, "ground_state": {"method": "r²SCAN+rVV10", "program": "our DFT code", "energy_above_hull_meV_per_atom": 3, "magnetic_order": "none"}, "run_times": {"this_property": ["Our DFT code, r²SCAN+rVV10 single point with Bader charges (8 atoms, 150 k-points): 77 s on 4 vCPUs (Intel Xeon)."]}}